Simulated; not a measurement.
{"formula": "FeAmO3", "space_group": "Pnma", "property": "magnetic ordering temperature, exchange couplings and magnons", "method": {"name": "r²SCAN linear response, with a classical Monte Carlo", "program": "The DFT code and UppASD 6.0.2", "known_error": "On insulators it came within a fifth of the measured ordering temperature for 10 of 16 in our first test, but within a quarter for only 3 of 11 in a second, where it gave 0.5 to 5 times the measured one."}, "notes": ["These values belong to the calculated collinear order, which may well not be the real one, and another order would have others.", "The spins are turned slightly, with all the electrons free to relax, and the energy is mapped on E = −Σ J e·e over pairs of unit vectors, so a positive J favours parallel spins.", "The response is on a k-mesh of 108 points, with 212 empty bands and a smearing of 0.05 eV.", "The response leaves out the U with which the crystal was relaxed.", "The Curie–Weiss temperature is much rougher than an ordering temperature, and can have the wrong sign where couplings compete.", "For Cr, Mn, Fe and Ni, r²SCAN's couplings are about 1.1 to 1.7 times too strong (judging by Alaei et al., arXiv:2504.15764). Classical spins order too low, which partly hides that in the temperature.", "The remaining notes are on the crystal's structure and ground state.", "Nearly all the compounds of Am from which the hull is built are copies of like elements' compounds, so a missing competing phase is likelier than usual.", "A partly filled 5f shell has several states in r²SCAN, and a calculation can end in one that is up to 0.1 eV per atom above the lowest, with another gap and another ranking of the magnetic orders. In our tests against measurement, r²SCAN bound trivalent americium too weakly, by about 0.8 eV for each Am atom, and tetravalent by 0.4. So it can make americium divalent where it really isn't.", "The ground state's moments on americium are the spins alone, without the orbital moments that spin–orbit coupling brings. In trivalent americium, the usual kind, the orbital moment cancels the spin, so americium may really have no moment.", "r²SCAN puts the filled 5f levels of americium too high and the empty ones too low, so the real gap may be much wider than r²SCAN's, as it was by 1.5 to 2 eV in our tests of three dioxides.", "r²SCAN+U can choose the wrong magnetic order, or give one to a crystal that really has none."], "caution": "Some of these results are doubtful; see the notes after them.", "values": {"curie_temperature_K": null}, "structure": {"cell": {"a": 5.565, "b": 7.787, "c": 5.455}, "sites": [["Fe", "4a", 0, 0, 0], ["Am", "4c", 0.0432, 0.25, 0.4965], ["O", "4c", 0.477, 0.25, 0.5783], ["O", "8d", 0.1914, 0.5379, 0.6912]], "relaxed_in": "r²SCAN+U (U = 2.5 eV on Fe)", "starting_structure": "a guess, made by putting other elements into another crystal's structure, with its cell estimated from like compounds, by learned potentials and a fit to DFT's volumes"}, "ground_state": {"method": "r²SCAN+U", "program": "dft", "energy_above_hull_meV_per_atom": 16, "magnetic_order": "ferrimagnetic"}, "notes_on_the_results": {"notes": ["Because of the f moments of Am, none of the figures below is given as a value.", "In this calculation it is an insulator, with a gap of 0.31 eV. That is judged on a k-mesh, between whose points so narrow a gap may close. Its spins are Fe 4.67 and Am 5.95 μB, with what they induce around them. Spin–orbit coupling is left out, and the functional describes the f moments of Am badly, so what follows may be far from the truth.", "The chief couplings in meV, each with the first atom's number of such neighbours and how their spins lie: Fe–Am −15.4 (2 at 3.20 Å, half opposed), −8.5 (2 at 3.34 Å, half opposed), −12.7 (2 at 3.38 Å, half opposed), −4.6 (2 at 3.60 Å, half opposed); Am–Am +0.42 (2 at 3.87 Å, parallel), +1.4 (4 at 5.28 Å, parallel); Fe–Fe −33.3 (6 at 3.90 Å, opposed).", "All of one atom's couplings add up to: Fe +209, Am +12.9 meV. In such a sum each counts as positive where it favours this order. The model fades them out between 7 and 14 Å, and each sum is of the faded ones, though the chief couplings are given whole. In the model, parallel spins lie 143 meV per spin above this order, with the structure held.", "Cooled in UppASD, the model ends in a spiral or canted state, 4.3 meV per spin below this order. That gain is 7.1% of the cooled state's energy. In that state the Fe–Am pairs at 3.20 Å that are parallel in this order have a mean cosine of −0.21, and the Fe–Am pairs at 3.38 Å that are parallel in this order have a mean cosine of −0.21.", "In a classical Monte Carlo (UppASD) the cooled state orders at 578 K, against 815 K in mean field. That state isn't the collinear order that was calculated. Couplings from small turns may not hold so far from the calculated order, so they suggest only that turning some spins would lower it. The Curie–Weiss temperature is −565 K for these classical spins. In a ferrimagnet the Curie–Weiss temperature describes only the susceptibility far above the transition, and says little about the transition itself.", "With the same couplings, quantum spins that all had one S would have mean-field and Curie–Weiss temperatures (S + 1)/S times as large as these classical ones. But the model's moments differ in size, and if the real spins do too, no such factor holds.", "The remaining notes are on the crystal's structure and ground state.", "The lowest calculated mixture of competing phases rests on the fitted energy of Fe, with which that metal's compounds are usually off by 0.1 eV for each of its atoms, and seldom by over 0.3. Alloys and other metal-rich compounds of Fe are left out in r²SCAN+U, and one of them might lower the mixture."]}, "run_times": {"this_property": ["r²SCAN single point (20 atoms, 72 k-points, spin-polarised, light settings): 25 s on 16 vCPUs (Intel Xeon).", "r²SCAN single point with exchange couplings (20 atoms, 108 k-points, spin-polarised): 28 min on 16 vCPUs (Intel Xeon).", "UppASD, classical Heisenberg Monte Carlo temperature scan with the model's ground state (8 spins and 1,512 couplings per cell, supercells of some thousands of spins): 28 s on 16 vCPUs (Intel Xeon).", "Together these used 7.8 vCPU-hours."]}}